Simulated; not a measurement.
{"fragment": "CH2C(CH2)N", "formula": "C3H4N", "face": "Cu(111)", "about": "Part of a network of reactions for the thermal atomic layer deposition of Cu on itself. The slab was cut from the crystal at rev-vdW-DF2's lattice (a = 3.608 Å), and is 6.2 Å thick, with its lowest 50% of atoms held. In rev-vdW-DF2's tests of this slab with Cl, CO and an adatom, a finer k-mesh than the energies' moved an energy of adsorption by up to 0.02 eV (1.4%), a wider cell (where the site was the same) by 0.03 eV (2.2%), and more held layers by 0.04 eV (3.0%), where the percentages are of those energies' mean size.", "method": "Plane-wave PAW DFT. rev-vdW-DF2 made the structures and vibrations, from starts that learned potentials proposed, and r²SCAN+rVV10, optB88-vdW and RPBE are single points on those structures. optB88-vdW is close kin to rev-vdW-DF2, so their agreement shows little, and RPBE has no dispersion, so it binds large fragments too weakly. A star marks what is adsorbed. Each fragment is alone in its cell on a clean face, where a film that grows is crowded and rough. Energies are electronic, with no zero-point energy unless they say so. The slab is Cu64, with its lowest 32 atoms held, in a cell of 0.90 nm² by 22.5 Å, with a dipole correction. Its k-mesh is 2×2 shifted for structures and 4×4 shifted for energies, which are extrapolated from a Gaussian smearing of 0.2 eV. Each energy had a search for lower electronic states. rev-vdW-DF2's also tested for a magnet, and the other methods have spin only where it found one. Free molecules and solids were relaxed in rev-vdW-DF2 too, in cells and meshes of their own, and each method has one cutoff for them and the slab. Atoms count as bonded within 1.22 times the sum of their covalent radii plus 0.1 Å, and hollows of different stacking aren't told apart. Wavenumbers are with the slab held still, so by the reduced mass the stretch of a bond to one of its atoms is too low, by up to about half where that atom is much the lighter.", "search": "The learned potential PET-MAD relaxed 112 starts, which were made by docking it at random sites. It then tried 64 changes to the lowest. Another learned potential relaxed 144 more starts. DFT relaxed 5 of the proposed structures.", "known_errors": ["Against 9 binding energies of H, O and small molecules on Ru, Rh and Ir, derived from measurements, the mean absolute error was 0.33 eV (29% of the mean size) in rev-vdW-DF2, 0.49 (43%) in r²SCAN+rVV10, 0.33 (29%) in optB88-vdW and 0.29 (25%) in RPBE. In rev-vdW-DF2, all of them were too strong. RPBE's error is mostly that of NH₃ and two alkanes, which it binds too weakly or not at all. In rev-vdW-DF2, 7 differences between them of over 0.2 eV (0.61 on average) were 25% off, and 100% had the right sign. So rev-vdW-DF2 missed our pass mark (0.2 eV and 25%, with differences under 50% off and 85% right in sign). Trends between faces are barely tested. No measured case had a halogen, a precursor or a large ligand, or was on Mo or a compound.", "A random 75 early fragments were searched again, about three times as hard and from another seed. In rev-vdW-DF2 that found a state over 0.1 eV lower (3% of a mean formation energy) in 6 of them, by at most 0.8 eV. The larger ones among them had had about 50 to 65 starts on PET-MAD, where later ones have 112."], "first_starts_that_became_something_else_on_PET-MAD": {"cyclo[C(CH2)CH2N]*": 9, "cyclo[C(N)CH2CH2]*": 5}, "formation_energy_eV": {"reaction": "3 CH4(g) + NH3(g) → CH2C(CH2)N* + 5.5 H2(g)", "rev-vdW-DF2": 4.66, "r²SCAN+rVV10": 4.76, "optB88-vdW": 4.62, "RPBE": 6.19, "range": "1.57 eV, 31% of their mean size (0.14 eV without RPBE)", "signs": "agree"}, "in_rev-vdW-DF2": {"bonded": "C to 1 Cu (×3); N to 3 Cu", "bonds_to_the_slab_Å": {"C1–Cu(s)": [2.08], "C4–Cu(s)": [2.06], "C5–Cu(s)": [2.2], "N8–Cu(s)": [1.92, 1.92, 2.23]}, "own_bonds_Å": {"C1–H2": 1.1, "C1–H3": 1.1, "C1–C4": 1.47, "C4–C5": 1.46, "C5–H6": 1.09, "C5–H7": 1.09, "C4–N8": 1.36}, "bader_charge_e": -0.95, "bader_charges_e": {"C1": -0.18, "H2": 0.02, "H3": 0.04, "C4": 0.4, "C5": -0.2, "H6": 0.04, "H7": 0.04, "N8": -1.09}, "work_function_eV": {"clean": 5.02, "with_it": 4.67}, "d_band_centre_of_the_bonded_atoms_when_clean_eV": -2.44, "largest_move_of_a_slab_atom_Å": 0.17, "wavenumbers_cm-1": "89 134 228 252 320 349 453 553 631 652 683 820 866 897 965 1031 1213 1268 1392 1406 2987 2996 3061 3084", "poses_and_their_eV_above_it_on_the_structures_mesh": [["C to 1 Cu (×3); N to 3 Cu", 0.0], ["C to 1 Cu (×3); N to 3 Cu", 0.02]], "structure_Å": "C1 0.00 0.00 2.10; H2 0.70 0.60 2.69; H3 -1.03 0.08 2.46; C4 0.41 -1.39 1.87; C5 1.81 -1.77 2.00; H6 2.47 -1.09 2.55; H7 1.99 -2.83 2.21; N8 -0.46 -2.27 1.32; Cu(s) -0.26 0.71 0.17; Cu(s) 1.12 -1.53 -0.07; Cu(s) -1.72 -1.55 0.06; Cu(s) -0.28 -3.79 0.16"}, "run_times": ["a search for a fragment's poses with the learned potential PET-MAD (72 atoms): 526 s on 16 vCPUs (Intel Xeon).", "relaxations with a learned potential, and not DFT (72 atoms): 24 s on one shared H100.", "rev-vdW-DF2 relaxation of a slab, 6 runs (64 to 72 atoms): 33 to 270 s each on 16 vCPUs (AMD EPYC, Intel Xeon).", "rev-vdW-DF2 single point on a slab, with a search for lower electronic states, 3 runs (64 to 72 atoms): 61 to 339 s each on 16 vCPUs (AMD EPYC, Intel Xeon).", "r²SCAN+rVV10 single point on a slab, with a search for lower electronic states, 2 runs (64 to 72 atoms): 156 to 621 s each on 16 vCPUs (AMD EPYC, Intel Xeon).", "optB88-vdW single point on a slab, with a search for lower electronic states, 2 runs (64 to 72 atoms): 51 to 104 s each on 16 vCPUs (AMD EPYC, Intel Xeon).", "RPBE single point on a slab, with a search for lower electronic states, 2 runs (64 to 72 atoms): 42 to 47 s each on 16 vCPUs (AMD EPYC).", "rev-vdW-DF2 force constants of an adsorbate by finite differences in the DFT code, 2 runs (72 atoms): 456 to 1,001 s each on 16 vCPUs (AMD EPYC, Intel Xeon)."]}